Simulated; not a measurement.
{"formula": "ThP", "space_group": "Fm-3m", "property": "optical response and colour of a metal", "method": {"name": "r²SCAN", "program": "dft", "known_error": "In our tests on 21 metals, its reflectance near 633 nm missed the measured one by 4 percentage points in the median, but by 19 to 28 in copper, TiN and AuAl₂, and in an earlier test by 38 in VN."}, "notes": ["The spectrum is that of independent particles, without local fields or spin–orbit coupling. The free electrons' damping isn't calculated, but taken as 0.1 eV. The transitions between bands are smeared by 0.1 eV, and their lifetimes, which would smooth peaks and dips, are left out.", "A reflectance is a flat surface's at normal incidence, and the colour is that of its mirror reflection in daylight. They and ε are means over polarisations. The film is free-standing and has that mean ε, and the sunlight is AM1.5G. The sphere is far smaller than the wavelength, and a value for a range is a mean over photon energy. The dip is the lowest clear local minimum from 390 to 750 nm, and its place is only rough.", "The lowest plasmon is taken as the first energy at which ε₁ rises through zero with an ε₂ under 2, or under 5 if that zero is sharp. The strongest peak of energy loss can lie far higher."], "values": {"unscreened_plasma_energy_of_free_electrons_eV": 5.63, "lowest_plasmon_eV": 5.68, "interband_onset_eV": null, "reflectance_percent": {"450 nm": 26, "550 nm": 19, "633 nm": 15, "650 nm": 16}, "permittivity_at_633_nm": {"ε1": 2.0, "ε2": 2.9}, "dip_in_reflectance": {"wavelength_nm": 630, "reflectance_percent": 15}, "interband_ε2": {"0.5 eV": 17, "0.75 eV": 8.2, "1 eV": 4.1, "1.25 eV": 2.4, "1.5 eV": 2.0, "2 eV": 2.6, "3 eV": 5.7, "5 eV": 11}, "colour_CIELAB": {"L*": 51, "a*": 1, "b*": -12, "C*": 12}, "sunlight_absorbed_by_an_opaque_piece_percent": 49, "daylight_through_a_10_nm_film_percent": 69, "absorption_of_a_small_sphere_in_water_um2_per_um3": {"400 to 700 nm": 12, "700 to 1350 nm": 21}, "mean_interband_ε2_from_800_to_2500_nm": 5.9}, "structure": {"cell": {"a": 5.869}, "sites": [["Th", "4a", 0, 0, 0], ["P", "4b", 0.5, 0.5, 0.5]], "relaxed_in": "r²SCAN", "starting_structure": "a measured one from the Crystallography Open Database"}, "ground_state": {"method": "r²SCAN", "program": "dft", "energy_above_hull_meV_per_atom": 0, "magnetic_order": "none"}, "notes_on_the_results": {"notes": ["The mean ε₁ first rises through zero at 1.81 eV, but with an ε₂ of 2.9 that is too damped to count as a plasmon. With such a loss a zero counts only if its width is under a fifth of its energy, and this one's width is 0.42 eV. The lowest zero that is sharp, or has little loss, is the plasmon at 5.68 eV.", "Up to 8 eV, the mean ε₂ of the transitions between bands has local peaks of 18 at 0.5 eV, 14 at 4.7 eV and 15 at 7.3 eV. It is already over 1 at 0.3 eV, the lowest energy that is looked at, so no onset is given. A clear window, in which it stays under 1 just above the plasmon, is looked for only where the plasmon lies under 5 eV.", "Between 0.5 and 5 eV, a small sphere of it in water absorbs with its most prominent peak at 1.58 eV, where its cross-section for each volume is 58 μm² per μm³ and ε is −3.5 + 2.9i. The sphere's plasmon needs ε₁ near −3.5 and a small ε₂."]}, "run_times": {"this_property": ["r²SCAN single point with independent-particle optics (2 atoms, 11×11×11 k-mesh, 27 empty bands): 19 s on 4 vCPUs (AMD EPYC)."]}}